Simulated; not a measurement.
{"formula": "HoFeO3", "space_group": "Pnma", "property": "relaxed structure and ground state", "method": {"name": "r²SCAN+D3", "program": "our DFT code", "in_general": "The crystal is relaxed with density functional theory in our DFT code, a plane-wave PAW code, using r²SCAN+D3, with spin. That is r²SCAN, a meta-GGA functional, with the D3(BJ) correction for dispersion forces. DFT starts from a learned potential's guess (PET-MAD or PET-OMat) where that lies near the starting structure, and from the starting structure too where the guess goes far. A few collinear magnetic orders are tried wherever a moment survives, and the relaxation keeps the starting symmetry unless such an order lowers it. All this is at 0 K, for perfectly ordered crystals, without zero-point energy, spin–orbit coupling or a Hubbard U. D3 adds an attraction between pairs of atoms, whose strength goes by their elements and their numbers of neighbours. It is used with Becke–Johnson damping and without its three-body term. D4 has one, but its pair terms differ too, since they depend on charges and have other fitted numbers. In the binding between layers, chains or molecules, that difference outweighed the triples in about half of 38 crystals that we compared. For some elements the pairs' strength can change abruptly with the number of neighbours, which put steps of up to 75 meV per atom in the energies of their measured crystals as we scaled the cells. Such steps turned up with Cr, Mn, Fe, Co, Ni, Ge, Mo, Tc, Ru, Pd, In, Sn, W, Re, Tl and Pb, though seldom with some of them.", "caveats": ["Holding 4f in the core leaves false steps in formation energy. Beyond La's own error against measurement, our sesquioxides in plain r²SCAN are bound too weakly by 0.4 eV for each Pr, 0.25 for Nd and 0.1 for Sm, and too strongly by up to 0.1 for Tb to Er and 0.2 for Tm.", "The steps are smaller in alloys. The energy above competing phases mostly cancels these steps. A frozen 4f shell overstates the lanthanides' contraction. In our r²SCAN tests against measured cells, insulators' volumes were typically 2% too large with Pr or Nd and 1 to 2% too small with Dy to Tm, against 0.5% too large with Y, La or Lu.", "Our PAW files hold the 4f electrons of Ho in the core, as those of a trivalent ion, so its 4f moments and levels are left out unless a method treats that shell by name."]}, "notes": ["Ho is calculated as trivalent, with its 4f electrons held in the core, so their moment and levels are left out. Its PAW file is pslibrary's, regenerated by Quantum ESPRESSO 7.5's atomic code with an added f projector that was set by agreement with VASP.", "Holding 4f in the core leaves false steps in formation energy. Beyond La's own error against measurement, our sesquioxides in plain r²SCAN are bound too weakly by 0.4 eV for each Pr, 0.25 for Nd and 0.1 for Sm, and too strongly by up to 0.1 for Tb to Er and 0.2 for Tm. Gd's and Lu's, with 4f in the valence, are 0.15 and 0.2 too weak on that scale. The steps are smaller in alloys. The energy above competing phases mostly cancels these steps. A frozen 4f shell overstates the lanthanides' contraction. In our r²SCAN tests against measured cells, insulators' volumes were typically 2% too large with Pr or Nd and 1 to 2% too small with Dy to Tm, against 0.5% too large with Y, La or Lu.", "The dispersion term of r²SCAN+D3 can change abruptly with an atom's number of neighbours. As we scaled measured crystals' cells, this put steps of up to 43 meV per atom in the energies of some with Fe. We didn't check this crystal or its elements' references for such a step. One could make its cell and energy wrong."], "values": {"volume_Å3_per_atom": 10.98, "density_g_per_cm3": 8.13, "formation_energy_eV_per_atom": -2.885, "band_gap_eV": 1.63, "least_direct_gap_eV": 1.63, "magnetic_order_without_4f_moments": "antiferromagnetic", "net_spin_moment_without_4f_moments_μB_per_formula_unit": 0.0, "largest_atomic_spin_moment_without_4f_moments_μB": 3.79}, "structure": {"cell": {"a": 5.577, "b": 7.546, "c": 5.218}, "sites": [["Ho", "4c", 0.0726, 0.25, 0.4794], ["Fe", "4a", 0, 0, 0], ["O", "4c", 0.4592, 0.25, 0.6151], ["O", "8d", 0.1941, 0.5586, 0.6908]], "relaxed_in": "r²SCAN+D3", "starting_structure": "a measured one from the Crystallography Open Database", "before_relaxation": {"space_group": "Pnma", "cell": {"a": 5.591, "b": 7.602, "c": 5.278}, "sites": [["Ho", "4c", 0.068, 0.25, 0.4822], ["Fe", "4a", 0, 0, 0], ["O", "4c", 0.4605, 0.25, 0.6091], ["O", "8d", 0.1948, 0.556, 0.6924]]}}, "measured": ["Measured at an unlisted temperature: a = 5.591 Å, b = 7.602 Å and c = 5.278 Å (Marezio et al., Acta Crystallographica B 26, 2008, 1970; COD 2107086). The relaxed volume is 2.1% smaller. In the measured cell, the relaxed fractional coordinates put every atom within 0.04 Å of its measured place."], "notes_on_the_results": {"notes": ["Relaxed HoFeO₃: space group Pnma, 20 atoms in the primitive cell, 10.98 Å³ per atom, 8.13 g/cm³", "Neighbours: Ho has 8 O at 2.21 to 2.66 Å [1 more O at 3.17 Å]. Fe has 6 O (4 at 1.99 and 2 at 2.02 Å) [FeO₆ octahedron]. O1 has 2 Fe at 1.99 Å (142° apart) and 2 Ho at 2.21 and 2.27 Å. O2 has 2 Fe at 1.99 and 2.02 Å (144° apart) and 3 Ho (1 at 2.26, 1 at 2.46 and 1 at 2.66 Å). The shortest Ho–Fe distance is 3.04 Å, Ho–Ho 3.68 Å and Fe–Fe 3.77 Å.", "Formation energy: −2.885 eV per atom, from hcp Ho (space group P6_3/mmc, with weak ferromagnetic 5d moments in r²SCAN+D3), ferromagnetic bcc Fe (space group Im-3m) and O₂ molecules.", "Magnetism: antiferromagnetic, with no net moment. Spins are opposed in all of the Fe–Fe pairs at 3.77 Å and in all at 3.82 Å. The spins form alternating (110) layers, 2.2 Å apart. The pairs that O bridges at over 140° are Fe–O–Fe at 3.77 Å (142°) and 3.82 Å (144°), all opposed. The moments within atomic spheres, whose radii are about 0.4 of each atom's shortest bond and so grow with it, are Fe ±3.79 μB. Ho's 4f moment is left out, since its 4f electrons are held in the core.", "This is the lowest state found from 18 collinear starts. On the structure relaxed from parallel spins, rougher runs with fewer k-points give the states these energies in meV per Fe, by the share of Fe–Fe pairs that are opposed: this order (all at 3.79 Å, all at 3.83 Å and none at 5.24 Å), −277; half at 3.79 Å, all at 3.83 Å and none at 5.24 Å, −240; none at 3.79 Å, all at 3.83 Å and none at 5.24 Å, −201; all at 3.79 Å, half at 3.83 Å and none at 5.24 Å, −197; parallel, 0. With each relaxed and with the full k-points, this state lies 286 meV per Fe below parallel spins. The list leaves out further states, from −194 up.", "Band gap (r²SCAN+D3): 1.63 eV, direct, at the zone-boundary point k = (0, 0.5, 0.5). Here k is in the reciprocal axes of the conventional cell."]}, "run_times": {"this_calculation": ["The learned potential PET-OMat, first guess at the structure, which DFT may not use (20 atoms): 7 s on 4 vCPUs (AMD EPYC).", "Our DFT code, r²SCAN+D3 single point, 5 runs (20 atoms): from 16 s (72 k-points, light settings) to 49 s (64 k-points, spin-polarised, light settings) on 4 vCPUs, summing to 2.8 min.", "Our DFT code, r²SCAN+D3 single point, 19 runs (spin-polarised): from 6 s (20 atoms, 72 k-points, light settings) to 34 s (40 atoms, 36 k-points, light settings) on 16 vCPUs, summing to 5.8 min.", "Our DFT code, r²SCAN+D3 relaxation, 2 runs (20 atoms, spin-polarised, 7 steps): 41 s (90 k-points) and 42 s (54 k-points) on 16 vCPUs (AMD EPYC).", "Our DFT code, r²SCAN+D3 single point with band energies, 2 runs (20 atoms, 200 k-points, spin-polarised): 29 s (bands at 101 k-points) and 42 s (bands at 10 k-points) on 16 vCPUs.", "s-dftd3, D3 dispersion energies at several volumes (20 atoms): 1 s on 4 vCPUs (Intel Xeon).", "Together these used 2.4 vCPU-hours."]}}